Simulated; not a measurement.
{"formula": "CuIn5S8", "space_group": "C2", "property": "relaxed structure and formation energy", "method": {"name": "r²SCAN", "program": "dft", "known_error": "On compounds other than oxides and halides in our tests, it missed measured formation enthalpies by 0.06 eV per atom and volumes by 1.6% on average. Its competing phases and elements may have used any of our builds. Put on one zero, their energies agreed within 0.13 meV per atom in nine of ten, but about one magnetic run in fifty ended in another state."}, "notes": ["A learned potential took the relaxation's first steps, and DFT finished it. No distortion of lower symmetry was looked for, except any that an order of spins or orbitals brings, so the crystal may be unstable against one.", "The hull is built from a list of measured and predicted phases of these elements, in the same method. Most of those were relaxed by a learned potential and then loosely by DFT, which in a few left the potential's cell as it was.", "In our tests the cohesive energies of 22 transition metals missed by 0.4 eV per atom on average, and a compound carries its elements' errors in proportion.", "A label such as In1 counts that element's sites, in the structure's order.", "The formation energy is relative to fcc Cu, tetragonal In and orthorhombic S₈.", "r²SCAN puts Cu's and Ag's filled d levels too high, so such a compound's gap is typically 0.6 to 1.1 eV too narrow, and can close."], "caution": "Some of these results are doubtful; see the notes after them.", "values": {"formation_energy_eV_per_atom": -0.701, "energy_above_hull_meV_per_atom": 37, "cohesive_energy_eV_per_atom": 3.52, "band_gap_eV": 0.65, "gap_is_direct": true, "least_direct_gap_eV": 0.65, "density_g_per_cm3": 4.26, "volume_Å3_per_atom": 24.9, "magnetic_order": "none", "dimensions_of_bonding": 3, "is_polar": true, "nearest_neighbours_Å": {"Cu–S": 2.31, "In–S": 2.44}, "neighbours": {"Cu": "4 S at 2.31 Å [CuS₄ tetrahedron]", "In1, In2, In3 and In4": "4 S at 2.44 to 2.54 Å [InS₄ tetrahedron, angles 102 to 118°]", "S1 and S4": "3 In at 2.48 to 2.54 Å", "S2 and S3": "1 Cu at 2.31 Å and 2 In at 2.44 to 2.45 Å"}, "shortest_distances_of_other_pairs_Å": {"In–In": 3.77, "Cu–In": 3.84}, "lowest_mixture_of_other_formulas": [{"formula": "In2S3", "space_group": "I4_1/amd", "share_of_atoms": 0.714, "formation_energy_eV_per_atom": -0.767, "structure_is_from": "the Materials Project"}, {"formula": "CuInS2", "space_group": "I-42d", "share_of_atoms": 0.286, "formation_energy_eV_per_atom": -0.64, "structure_is_from": "the Materials Project"}], "energy_above_that_mixture_meV_per_atom": 30}, "measured": ["Measured on CuIn5S8 (alloy, Fd-3m): band gap 1.35 eV (0 K, intrinsic resistivity and Hall effect).", "Measured on CuIn5S8 (alloy, Fd-3m): band gap 1.28 eV (300 K, photoresponse edge of a surface barrier).", "Measured on CuIn5S8 (alloy, Fd-3m): band gap 1.5 eV (optical gap).", "Measured on Cu0.5In2.5S4 (alloy, spinel, Fd-3m): density 4.85 g/cm³ (X-ray density).", "Measured on CuIn5S8 (alloy, Fd-3m): smallest direct gap 1.62 eV (300 K, photoresponse edge of a surface barrier)."], "structure": {"cell": {"a": 7.888, "b": 11.214, "c": 7.883, "beta": 90.17}, "sites": [["Cu", "2a", 0, 0, 0], ["In", "2a", 0, 0.5105, 0], ["In", "2b", 0, 0.501, 0.5], ["In", "2b", 0, 0.9907, 0.5], ["In", "4c", 0.2386, 0.7513, 0.2351], ["S", "4c", 0.0124, 0.3679, 0.2484], ["S", "4c", 0.0146, 0.8768, 0.765], ["S", "4c", 0.2346, 0.1233, 0.0143], ["S", "4c", 0.2483, 0.1335, 0.4899]], "relaxed_in": "r²SCAN", "before_relaxation": {"source": "a guess, made by putting other elements into another crystal's structure, and relaxing or resizing it with learned potentials", "space_group": "C2", "cell": {"a": 7.903, "b": 11.17, "c": 7.898, "beta": 90.04}, "sites": [["Cu", "2a", 0, 0, 0], ["In", "2a", 0, 0.5096, 0], ["In", "2b", 0, 0.5015, 0.5], ["In", "2b", 0, 0.9914, 0.5], ["In", "4c", 0.2392, 0.7513, 0.2371], ["S", "4c", 0.0128, 0.3677, 0.2493], ["S", "4c", 0.0139, 0.8768, 0.7635], ["S", "4c", 0.2355, 0.1233, 0.0123], ["S", "4c", 0.2483, 0.134, 0.4883]]}}, "notes_on_the_results": {"notes": ["With a gap as narrow as this crystal's, r²SCAN can put the wrong valley lowest, as it does in Ge.", "Through its 4 S, Cu shares corners with 8 In. Through their 4 S, In1, In3 and In4 each share corners with 2 Cu and 6 In (In–S–In 101 to 109°). Through its 4 S, In2 shares corners with 8 In (In–S–In 104 to 108°).", "The crystal lies 37 meV per atom above another structure of this formula, one from the Materials Project in space group F-43m. That structure has a formation energy of −0.738 eV per atom and 22.0 Å³ per atom, and is listed with 14 atoms in its primitive cell. On its own mesh of k-points, that structure's gap is 0.4 eV in r²SCAN (a full calculation, which looks between those k-points, may find it up to 1 eV narrower, or closed).", "The relaxed crystal is itself among the listed phases, one built by analogy with a form of CuIn₅Te₈.", "No moments survive from a start with parallel spins.", "The band gap is direct, at Γ. The valence bands are as high at the zone-boundary point k = (0, 0, 0.5), to within 0.01 eV. Here k is in the reciprocal axes of the conventional cell."]}, "run_times": {"relaxation_and_ground_state": ["The learned potential PET-MAD, first guess at the structure, which DFT may not use (14 atoms): 11 s on 4 vCPUs (AMD EPYC).", "r²SCAN single point (14 atoms, 30 k-points, spin-polarised): 21 s on 4 vCPUs (AMD EPYC).", "r²SCAN single point (14 atoms, 128 k-points): 12 s on 16 vCPUs (AMD EPYC).", "r²SCAN relaxation (14 atoms, 60 k-points, 5 steps): 18 s on 16 vCPUs (AMD EPYC).", "r²SCAN single point with band energies (14 atoms, 60 k-points, bands at 135 k-points): 21 s on 16 vCPUs (AMD EPYC).", "r²SCAN single point with band energies (14 atoms, 60 k-points, bands at 20 k-points): 26 s on 4 vCPUs (AMD EPYC).", "Together these used 17 vCPU-minutes."]}}